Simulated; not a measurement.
{"formula": "RbIBr4", "space_group": "C2/c", "property": "Bader charges", "method": {"name": "r²SCAN+rVV10, with Bader's analysis of the density", "program": "our DFT code", "known_error": "In our tests on over 100 crystals, our DFT code's and VASP's mean charges of an element differed by 0.01 e in the median, and by about 0.3 e at most, in perchlorates, where our DFT code's match a calculation with all the electrons."}, "notes": ["A Bader charge is not an oxidation state: in a salt it's usually smaller, and in an alloy it also counts how the atoms share the space.", "Our own script averages the atoms' charges, and gives any maximum of the density on a bond between two like atoms of a non-metal or metalloid to those atoms.", "The values leave out spin–orbit coupling.", "The remaining notes are on the crystal's structure and ground state.", "The gap of a halide in r²SCAN+rVV10 is typically 25 to 35% too narrow, by our tests."], "structure": {"cell": {"a": 12.978, "b": 5.97, "c": 11.077, "beta": 97.97}, "sites": [["Rb", "4e", 0, 0.2483, 0.25], ["I", "4c", 0.25, 0.25, 0], ["Br", "8f", 0.0448, 0.2458, 0.9217], ["Br", "8f", 0.2276, 0.0943, 0.6529]], "relaxed_in": "r²SCAN+rVV10", "starting_structure": "a calculated one from the Alexandria database"}, "values": {"mean_charges_e": {"Rb": 0.87, "I": 0.81, "Br": -0.42}, "mean_basin_volumes_Å3": {"Rb": 29.7, "I": 30.6, "Br": 38.0}}, "ground_state": {"method": "r²SCAN+rVV10", "program": "our DFT code", "energy_above_hull_meV_per_atom": 0, "magnetic_order": "none"}, "run_times": {"this_property": ["Our DFT code, r²SCAN+rVV10 single point with Bader charges (12 atoms, 98 k-points): 18 s on 16 vCPUs (Intel Xeon)."]}}